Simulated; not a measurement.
{"subject": "Diffusion of one Rh adatom on bare WC(0001), ending in W", "series": ["Adatoms on bare WC(0001), ending in W, in which the adatom changes", "Rh adatoms on bare faces of compounds and semiconductors, in which the substrate changes"], "substrate": "The cell has W₄₈C₃₆ and one adatom, in 10.07 × 10.07 Å at 120°, and is 24.0 Å high. The slab was cut from the bulk crystal, with 7 atomic layers, and W outermost on both sides. The lowest 3 are held at the bulk's places. Its lattice constants are r²SCAN+rVV10's. The clean slab was relaxed in each semilocal method, also from one random shake, which found nothing lower by over 0.02 eV.", "method": {"r²SCAN+rVV10": "Plane-wave PAW in the DFT code, with a cutoff of 450 eV (the middle of a smooth one), 3 × 3 k-points centred on Γ, Gaussian smearing of 0.15 eV extrapolated to zero, and a dipole correction. Spin is collinear, with a free moment. Each site and saddle is converged to 0.03 eV/Å on DFT's own forces, and each saddle's DFT curvature along its path is negative or nearly zero, unless a doubt says otherwise. Forces had an SCF tolerance of 1e-6 eV an atom, which is looser than the default. Each energy had the default, and the program's search for lower electronic states.", "rev-vdW-DF2": "Converged in the same way in the same cell, with a cutoff of 420 eV. Its points began at r²SCAN+rVV10's, and it had no search of its own for other sites or paths.", "RPBE": "Converged in the same way in the same cell, with a cutoff of 420 eV. Its points began at r²SCAN+rVV10's, and it had no search of its own for other sites or paths.", "search": "The learned potential PET-MAD-S v1.6.0, corrected to this case's 11 r²SCAN+rVV10 points, proposed the structures. From 6 unlike places it found 1 site and traced 1 path between sites. Exchange with the surface's atoms isn't covered. Every energy here is DFT's, but which sites a saddle joins, and the stability of each point in other directions, rest on that corrected potential.", "left_out": "The energies have no zero-point or thermal part, and no spin–orbit coupling. The cell is neutral, and the surface has no defects but those named."}, "known_errors": ["Against 87 measured barriers on flat faces, mostly of metals, r²SCAN+rVV10's median error is 26% (0.08 eV), more often too high than too low, which misses our mark of 20%. Between cases that share an adatom or a substrate and differ by over 0.1 eV, it has the right order in 169 of 186 pairs, with a mean error of 47% of the mean difference. The measurements have errors too, and those of different laboratories sometimes differ severalfold. Only 9 of them aren't on metals (Ge(001), Si(001), TiO2(110), graphene), and there the median error is 31% (0.09 eV), or 26% in PBEsol.", "Against 26 measured adsorption energies of metal atoms, nearly all on metals, r²SCAN+rVV10's median error is 26% (0.53 eV; always guessing the measured median gives 15%), and it binds too strongly in 21. That misses our mark of 10%.", "A harder search from other starts, begun on another potential, was made for 19 random cases of this sort (4 slower ones, on the less symmetric faces above all, had not ended, and may do worse). It changed 1 of 18 barriers by over 0.03 eV (+0.12 eV), and 3 more had a value in only one of the searches. Rearranged structures are only met by chance, and it met one over 0.1 eV below the usual search's lowest in 4 of those cases. In one its lowest site was 0.1 eV (3%) lower.", "Thicker or wider slabs of this sort weren't tried with an adatom."], "meanings": "An adsorption energy is from the clean slab and the free atom, and is negative where the atom binds. A barrier for hopping is the highest saddle on the lowest route that was found from the adatom's lowest site to a copy of it, less that site's energy. A structure counts as rearranged, and not as a site, if an atom of the slab has left its place, or if the adatom lies over 2 Å below where it would touch the slab from above (by covalent radii).", "energies_eV": {"barrier for hopping, in the easiest direction": {"r²SCAN+rVV10": 0.666, "rev-vdW-DF2": 0.679, "RPBE": 0.639}, "adsorption energy": {"r²SCAN+rVV10": -5.872, "rev-vdW-DF2": -6.314, "RPBE": -5.334}}, "agreement_between_methods": ["The barrier for hopping spans 0.040 eV among these 3 methods, or 6% of their mean size.", "The adsorption energy spans 0.980 eV among these 3 methods, or 17% of their mean size.", "They agree on the sign of each energy that more than one of them gives."], "rates_per_second": {"about": "At 25, 100, 250 and 400 °C, for crossing one copy of that saddle from the site that its barrier counts from, by transition-state theory with no tunnelling or recrossing. Every method takes r²SCAN+rVV10's prefactors, which treat the adatom alone, on a held slab, as a quantum harmonic oscillator. The prefactors haven't been checked against measurements, and an error of 0.1 eV in a barrier changes a rate 49-fold at 25 °C and 5.6-fold at 400 °C.", "hopping, in the easiest direction": {"prefactor": "4.7e12, 4.7e12, 4.6e12, 4.6e12 (from vibrations of 3.1, 3.1 and 6.4 THz at the site, and 2.4 and 5.6 THz across the saddle)", "r²SCAN+rVV10": "2.6e1, 4.7e3, 1.8e6, 4.8e7", "rev-vdW-DF2": "1.6e1, 3.1e3, 1.3e6, 3.8e7", "RPBE": "7.4e1, 1.1e4, 3.2e6, 7.6e7", "fastest_over_slowest": "4.7, 3.5, 2.4, 2"}}, "routes_in_r²SCAN+rVV10": {"barrier for hopping, in the easiest direction": "Routes of this height span the whole plane. On the corrected potential one of them has 1 move, of 2.9 Å, and advances by (2.5, -1.4) Å."}, "sites_and_saddles_in_r²SCAN+rVV10": {"lowest site": {"nearest_neighbours_A": "3 W at 2.50", "height_over_the_clean_slab's_outermost_atom_A": 1.86, "most_displaced_atom_of_the_slab": "W, by 0.05 Å", "adatom's_Bader_charge_e": -0.65, "adatom's_Hirshfeld_moment_muB": 0.46, "cell's_moment_muB": 1.13, "change_in_the_work_function_eV": -0.58, "atoms_around_the_adatom_A": "Rh 0.00 0.00 0.00; W 0.86 -1.49 -1.82; W 0.86 1.49 -1.82; W -1.72 0.00 -1.82; C 0.00 0.00 -3.19; W 3.37 0.00 -1.86; W -1.69 -2.92 -1.86; W -1.69 2.92 -1.86"}, "saddle of the hop": {"energy_over_the_lowest_site_eV": 0.666, "nearest_neighbours_A": "1 W at 2.45, 2 W at 2.57", "height_over_the_clean_slab's_outermost_atom_A": 1.9, "most_displaced_atom_of_the_slab": "W, by 0.06 Å", "adatom's_Bader_charge_e": -0.68, "adatom's_Hirshfeld_moment_muB": 0.73, "cell's_moment_muB": 1.6, "change_in_the_work_function_eV": -0.57, "adatom's_rough_share_of_the_motion_along_the_path": 0.94, "atoms_around_the_adatom_A": "Rh 0.00 0.00 0.00; W -0.80 -1.39 -1.86; W -0.76 1.60 -1.85; W 1.77 0.14 -1.85; C -1.61 0.11 -3.23; C 0.90 -1.34 -3.23; C 0.91 1.57 -3.25; W -3.30 0.11 -1.89; W 1.75 -2.81 -1.89; W 1.76 3.04 -1.91"}}, "clean_surface": {"work_function_eV": {"r²SCAN+rVV10": 5.18, "rev-vdW-DF2": 5.11, "RPBE": 4.81}, "top_layer's_d_band_centre_from_the_Fermi_level_eV": {"r²SCAN+rVV10": {"W": 0.45}}}, "free_atom": {"moment_muB": {"r²SCAN+rVV10": 3.0, "rev-vdW-DF2": 3.0, "RPBE": 3.0}}, "run_times": ["r²SCAN+rVV10 relaxation of a clean slab (84 atoms): 477 s on 16 vCPUs (Intel Xeon).", "search for sites and paths on the learned potential PET-MAD-S v1.6.0 (85 atoms): 165 s on 8 vCPUs (AMD EPYC).", "r²SCAN+rVV10 single points that steer the search in the DFT code, 3 runs (85 atoms): 111 to 153 s each on 16 vCPUs (AMD EPYC, AMD EPYC 9R45, Intel Xeon).", "search for sites and paths on the learned potential PET-MAD-S v1.6.0, corrected to the DFT points so far, 2 runs (85 atoms): 263 to 284 s each on 8 vCPUs (AMD EPYC).", "r²SCAN+rVV10 points that settle a minimum, and its search for lower states, in the DFT code (85 atoms): 794 s on 16 vCPUs (AMD EPYC 9755).", "r²SCAN+rVV10 points that settle a saddle, and its search for lower states, in the DFT code (85 atoms): 1,174 s on 16 vCPUs (Intel Xeon).", "r²SCAN+rVV10 single point of a clean slab, with the search for lower states, in the DFT code (84 atoms): 567 s on 16 vCPUs (AMD EPYC).", "r²SCAN+rVV10 states of a free atom in the DFT code (1 atoms): 35 s on 8 vCPUs (AMD EPYC).", "r²SCAN+rVV10 single points for the adatom's vibrations in the DFT code, 2 runs (85 atoms): 364 to 404 s each on 16 vCPUs (AMD EPYC).", "rev-vdW-DF2 relaxation of a clean slab, 2 runs (84 atoms): 36 to 369 s each on 16 vCPUs (AMD EPYC).", "rev-vdW-DF2 single point of a clean slab, with the search for lower states, in the DFT code (84 atoms): 295 s on 16 vCPUs (AMD EPYC).", "rev-vdW-DF2 states of a free atom in the DFT code (1 atoms): 26 s on 8 vCPUs (AMD EPYC).", "rev-vdW-DF2 points that settle a minimum, and its search for lower states, in the DFT code (85 atoms): 294 s on 16 vCPUs (Intel Xeon).", "rev-vdW-DF2 points that settle a saddle, and its search for lower states, in the DFT code (85 atoms): 339 s on 16 vCPUs (AMD EPYC).", "RPBE relaxation of a clean slab, 2 runs (84 atoms): 22 to 275 s each on 16 vCPUs (AMD EPYC).", "RPBE single point of a clean slab, with the search for lower states, in the DFT code (84 atoms): 259 s on 16 vCPUs (AMD EPYC).", "RPBE states of a free atom in the DFT code (1 atoms): 13 s on 8 vCPUs (AMD EPYC).", "RPBE points that settle a minimum, and its search for lower states, in the DFT code (85 atoms): 536 s on 16 vCPUs (Intel Xeon).", "RPBE points that settle a saddle, and its search for lower states, in the DFT code (85 atoms): 486 s on 16 vCPUs (AMD EPYC)."]}